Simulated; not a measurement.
{"formula": "Ti2Ga", "space_group": "P6_3/mmc", "property": "a structure, formation energy and energy above competing phases from up to four learned potentials", "method": {"name": "a look by learned potentials, starting from the crystal as relaxed in r²SCAN", "program": "UPET 0.3.1; MACE 0.3.16; ASE 3.30", "run_in": "the learned potential PET-OMATPES", "as_run": ["Learned potentials relaxed the crystal again, with its symmetry kept, so the structure and all values here come from their relaxations and not from DFT's. They give no moments and no gap. This is PET-OMATPES's structure."], "in_general": "Up to four learned potentials, and not DFT, relax the crystal, its elements and its likeliest competing phases: PET-MAD 1.6 and PET-OMATPES, which learned r²SCAN, and PET-OMat and MACE-MPA-0, which learned PBE. The first that suits it gives the values. None has dispersion or tells magnetic orders apart. For nine in ten dense, nonmagnetic crystals, volume was within 1% of r²SCAN's, and energy above competing phases within 25 meV per atom. ASE relaxes each structure, and our own scripts compare their energies. A gas is taken as a solid, with a fixed correction to r²SCAN's gas in the potentials that learned that functional."}, "notes": ["potential | learned from | space group | volume (Å³ per atom) | formation energy (eV per atom) | height above the lowest mixture (meV per atom)", "Fixed settings of the potentials' relaxations of a crystal and its competing phases, unless a run says otherwise: BFGS moves the atoms and the cell together, in steps of up to 0.15 Å, until the forces are under 0.003 eV/Å or ten energies in a row lie within 0.04 meV per atom. It stops after 300 steps, or fewer in a cell of over 20 atoms, and has then settled only if its energy moved by under 2 meV per atom in the last fifth of those steps."], "caution": "Some of these results are doubtful; see the notes after them.", "structure": {"cell": {"a": 4.519, "c": 5.467}, "sites": [["Ti", "2a", 0, 0, 0], ["Ti", "2c", "1/3", "2/3", 0.25], ["Ga", "2d", "1/3", "2/3", 0.75]], "relaxed_in": "r²SCAN", "starting_structure": "a measured one from the Crystallography Open Database"}, "values": {"volume_in_a_learned_potential_at_its_own_relaxed_structure_in_Å³_per_atom": 15.97, "formation_energy_in_a_learned_potential_at_its_own_relaxed_structures_in_eV_per_atom": -0.475, "energy_above_competing_phases_in_a_learned_potential_at_its_own_relaxed_structures_in_meV_per_atom": -20}, "notes_on_the_results": {"notes": ["Learned potentials relaxed the crystal again, with its symmetry kept, so the structure and all values here come from their relaxations and not from DFT's. They give no moments and no gap. This is PET-OMATPES's structure.", "Relaxed Ti₂Ga: space group P6_3/mmc, 6 atoms in the primitive cell, 15.97 Å³ per atom, 5.73 g/cm³", "{\"group\": \"P6_3/mmc\", \"cell\": {\"a\": 4.505, \"c\": 5.453}, \"sites\": [[\"Ti\", \"2a\", 0, 0, 0], [\"Ti\", \"2c\", \"1/3\", \"2/3\", 0.25], [\"Ga\", \"2d\", \"1/3\", \"2/3\", 0.75]]}", "Neighbours: Ti1 has 8 Ti (2 at 2.73 and 6 at 2.94 Å) and 6 Ga at 2.94 Å. Ti2 has 5 Ga (3 at 2.60 and 2 at 2.73 Å) and 6 Ti at 2.94 Å. Ga has 11 Ti (3 at 2.60, 2 at 2.73 and 6 at 2.94 Å). The shortest Ga–Ga distance is 3.77 Å.", "PET-OMATPES | r²SCAN | P6_3/mmc | 15.97 | −0.475 | −20", "PET-OMat | PBE | P6_3/mmc | 16.20 | −0.407 | −19", "MACE-MPA-0 | PBE | P6_3/mmc | 16.25 | −0.423 | −8", "Each potential's energies are on its own scale. It relaxed the elements too, and the listed phases that were likeliest to compete: 7 compounds of other formulas. In PET-OMATPES the energy above these competing phases is −20 meV per atom, which is the height above the mixture.", "PET-MAD is left out, since it learned from calculations without spin. Given the above, the following numbers count as no result, and can be far off. PET-MAD gave a volume of 15.99 Å³ per atom, a formation energy of −0.465 eV per atom and a height of −15 meV per atom above the lowest mixture.", "In PET-OMATPES, the lowest mixture is 67% Ti₅Ga₃ (from the Materials Project, space group I4/mcm) and 33% Ti₃Ga (from the Materials Project, space group I4/mmm), by atoms. In PET-OMat, it is 67% Ti₅Ga₃ (from the Materials Project, space group I4/mcm) and 33% Ti₃Ga (structure by analogy, space group Pm-3m), by atoms. In MACE-MPA-0 and PET-MAD, it is 67% Ti₅Ga₃ (from the Materials Project, space group I4/mcm) and 33% Ti₃Ga (from the Materials Project, space group P6_3/mmc), by atoms.", "Relaxing the crystal took 2 steps in PET-OMATPES (from PET-MAD's result), 5 steps in PET-OMat and 5 steps in MACE-MPA-0."]}, "run_times": {"this_calculation": ["The learned potentials MACE-MPA-0, PET-MAD, PET-OMat and PET-OMATPES, relaxation in each, 12 runs: from 17 s (6 atoms) to 41 s (2 atoms) on 4 vCPUs, summing to 5.3 min."]}}